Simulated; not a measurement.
{"formula": "Ce3CuGeS7", "space_group": "P6_3", "property": "band gap", "method": {"name": "HSE06, without phonons or spin–orbit coupling", "program": "dft", "known_error": "We have no test on such magnets, and in our tests on 44 magnetic insulators of 3d metals HSE06 missed the measured gap by 0.7 eV on average."}, "notes": ["The least direct gap is taken within one spin.", "HSE06's band edges were sought on its k-mesh, at points where the ground state's bands lie at or near their edges, and where its own levels pointed to a narrower gap. So a place that symmetry doesn't fix is usually taken from those bands, and is only rough.", "Coordinates of k are in the reciprocal axes of the conventional cell.", "The remaining notes are on the crystal's structure and ground state.", "r²SCAN leaves the 4f electron of trivalent Ce at the Fermi level, which can make an insulator a metal. A partly filled 4f shell has several states in r²SCAN, and a calculation can end in one that is up to 0.1 eV per atom above the lowest.", "r²SCAN can choose the wrong magnetic order, or give one to a crystal that really has none."], "caution": "The crystal's structure or ground state is in some doubt; see the notes after the results.", "values": {"band_gap_eV": 2.64, "gap_type": "indirect", "valence_top_at": "near k = (0, 0, 0.25)", "conduction_bottom_at": "K", "least_direct_gap_eV": 2.86, "least_direct_gap_at": "K"}, "structure": {"cell": {"a": 10.253, "c": 5.893}, "sites": [["Ce", "6c", 0.1285, 0.3569, 0], ["Cu", "2a", 0, 0, 0.032], ["Ge", "2b", "1/3", "2/3", 0.4169], ["S", "2b", "1/3", "2/3", 0.7883], ["S", "6c", 0.0896, 0.249, 0.5203], ["S", "6c", 0.1057, 0.5836, 0.2678]], "relaxed_in": "r²SCAN", "starting_structure": "a calculated one from the Materials Project"}, "ground_state": {"method": "r²SCAN", "program": "dft", "energy_above_hull_meV_per_atom": 0, "band_gap_eV": 0.82, "magnetic_order": "ferromagnetic", "kind_of_order_is_decided_in_this_method": false}, "notes_on_the_results": {"notes": ["Both edges belong to the majority spin.", "The remaining notes are on the crystal's structure and ground state.", "The magnetic order is undecided, since the runs disagree on how the lowest states rank."]}, "run_times": {"this_property": ["HSE06 single point with band energies (24 atoms, 16 k-points, bands at 3 k-points, spin-polarised): 63 min on 16 vCPUs (AMD EPYC)."]}}